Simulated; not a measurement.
{"formula": "K2ZnCr2O8·2H2O", "space_group": "C2/c", "property": "spin–orbit splittings at the band edges", "method": {"name": "r²SCAN with spin–orbit coupling", "program": "dft", "known_error": "In our tests on 11 semiconductors with no atom heavier than tellurium, r²SCAN's split-off energies were typically 5% under the measured ones (in Carrier and Wei, arXiv:cond-mat/0403409), while its gaps are usually too narrow, and its spin splittings have had only one test against measurement (Sakano et al., arXiv:1205.3005)."}, "notes": ["The bands, and so the gap, were made self-consistent with spin–orbit coupling, with no atom moved.", "The crystal has an inversion, which with time reversal keeps every level twofold, so no band's spins are split.", "Coordinates of k are in the reciprocal axes of the conventional cell.", "The remaining notes are on the crystal's structure and ground state.", "In a chromate or an alkali metal's vanadate, the gap in r²SCAN can be too wide, as four were by 15 to 23% in our tests."], "structure": {"cell": {"a": 14.933, "b": 5.625, "c": 12.317, "beta": 116.87}, "sites": [["K", "8f", 0.1338, 0.1709, 0.0497], ["Zn", "4e", 0, 0.1486, 0.25], ["Cr", "8f", 0.1117, 0.3484, 0.7118], ["O", "8f", 0.0373, 0.4187, 0.1589], ["O", "8f", 0.0457, 0.0982, 0.6626], ["O", "8f", 0.1465, 0.1709, 0.3946], ["O", "8f", 0.1646, 0.3552, 0.86], ["O", "8f", 0.1973, 0.3623, 0.6645], ["H", "8f", 0.1545, 0.3432, 0.4065], ["H", "8f", 0.1979, 0.1312, 0.3685]], "relaxed_in": "r²SCAN", "starting_structure": "a calculated one from the Materials Project"}, "values": {"r²SCAN_gap_without_the_coupling_eV": 2.96, "r²SCAN_gap_with_the_coupling_eV": 2.96, "valence_top_at": "Γ", "conduction_bottom_at": "zone-boundary point k = (0.5, 0.5, −0.5)", "valence_spin_splitting_meV": 0, "valence_spin_splitting_coefficient_α_eV_Å": 0, "conduction_spin_splitting_meV": 0, "conduction_spin_splitting_coefficient_α_eV_Å": 0}, "ground_state": {"method": "r²SCAN", "program": "dft", "energy_above_hull_meV_per_atom": 0, "magnetic_order": "none"}, "notes_on_the_results": {"notes": ["Without the coupling, neither edge is a threefold level that lies clear of the other bands, so no split-off energy is given."]}, "run_times": {"this_property": ["r²SCAN+SOC single point with band energies (38 atoms, 24 k-points, with a search for the band edges over many further k-points): 32 s on 16 vCPUs (AMD EPYC)."]}}